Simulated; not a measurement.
{"formula": "Ca4ScMg5", "space_group": "P4/mmm", "property": "electric field gradients and quadrupole couplings", "method": {"name": "r²SCAN", "program": "dft", "known_error": "In our tests on 74 crystals, none a known magnet or with a U, 83 quadrupole couplings lay typically 10% from the measured ones, but small ones can be far off, and in four salts with nearly degenerate d orbitals Fe's Mössbauer splittings were mostly 1.6 to 3 times too large."}, "notes": ["The gradients are for atoms at rest. Vzz is the tensor's principal value of largest size. A coupling is the size of eQVzz/h, for the isotope's tabulated quadrupole moment Q (Stone, IAEA, INDC(NDS)-0833, 2021). A site's number counts its element's sites in the structure's order.", "The gradients are those of the magnetic state, whose order, uneven filling of the orbitals or slight distortion can give a site a gradient or an asymmetry that the structure's symmetry forbids. Where it makes a site's atoms differ, the largest is given. An NQR line leaves out the hyperfine field of that order, which would split it."], "caution": "The crystal's structure or ground state is in some doubt; see the notes after the results.", "structure": {"cell": {"a": 3.83, "c": 20.136}, "sites": [["Ca", "2g", 0, 0, 0.1867], ["Ca", "2g", 0, 0, 0.3958], ["Sc", "1a", 0, 0, 0], ["Mg", "1d", 0.5, 0.5, 0.5], ["Mg", "2h", 0.5, 0.5, 0.0817], ["Mg", "2h", 0.5, 0.5, 0.2918]], "relaxed_in": "r²SCAN", "starting_structure": "a calculated one from the Alexandria database"}, "values": {"sites": {"Ca1": {"Vzz_1e21_V_per_m2": -0.66, "asymmetry": 0.0, "isotope": "43Ca", "quadrupole_coupling_size_MHz": 0.647, "highest_NQR_line_MHz": 0.139}, "Ca2": {"Vzz_1e21_V_per_m2": -0.16, "asymmetry": 0.0, "isotope": "43Ca", "quadrupole_coupling_size_MHz": 0.156, "highest_NQR_line_MHz": 0.033}, "Sc": {"Vzz_1e21_V_per_m2": 1.75, "asymmetry": 0.0, "Vzz_axis": "along c", "isotope": "45Sc", "quadrupole_coupling_size_MHz": 9.32, "highest_NQR_line_MHz": 2.0}, "Mg1": {"Vzz_1e21_V_per_m2": -0.07, "asymmetry": 0.0, "isotope": "25Mg", "quadrupole_coupling_size_MHz": 0.331, "highest_NQR_line_MHz": 0.099}, "Mg2": {"Vzz_1e21_V_per_m2": 0.08, "asymmetry": 0.0, "isotope": "25Mg", "quadrupole_coupling_size_MHz": 0.402, "highest_NQR_line_MHz": 0.121}, "Mg3": {"Vzz_1e21_V_per_m2": -0.18, "asymmetry": 0.0, "isotope": "25Mg", "quadrupole_coupling_size_MHz": 0.862, "highest_NQR_line_MHz": 0.259}}}, "ground_state": {"method": "r²SCAN", "program": "dft", "energy_above_hull_meV_per_atom": 40, "magnetic_order": "ferromagnetic", "kind_of_order_is_decided_in_this_method": false}, "notes_on_the_results": {"notes": ["At Ca1, Ca2, Mg1, Mg2 and Mg3, a coarser mesh of k-points may change the gradient by up to a quarter, or by 0.04 × 10²¹ V/m² where it is small.", "The remaining notes are on the crystal's structure and ground state.", "The magnetic order is undecided, since the lowest states are too close to rank with confidence. DFT often gives a metal weak moments that the real one lacks, so this one's may not be real."]}, "run_times": {"this_property": ["r²SCAN single point with electric field gradients, 2 runs (10 atoms, spin-polarised): 42 s (676 k-points) and 76 s (1,350 k-points) on 16 vCPUs (AMD EPYC)."]}}